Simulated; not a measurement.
{"formula": "Ga2SnSb", "space_group": "I-42d", "property": "electric field gradients and quadrupole couplings", "method": {"name": "r²SCAN+rVV10", "program": "dft", "known_error": "In our tests on 74 crystals, 83 quadrupole couplings of various elements lay typically 10% from the measured ones, and within 25% four times in five, though small ones can be far off."}, "notes": ["The gradients are for atoms at rest. Vzz is the tensor's principal value of largest size. A coupling is the size of eQVzz/h, for the isotope's tabulated quadrupole moment Q (Stone, IAEA, INDC(NDS)-0833, 2021).", "Spin–orbit coupling is left out, which can move the gradients at and beside Sn and Sb. In our tests it moved some heavy elements' by next to nothing, and Bi's in Bi₂Se₃ by over half."], "caution": "Some of these results are doubtful; see the notes after them.", "values": {"sites": {"Ga": {"Vzz_1e21_V_per_m2": 1.8, "asymmetry": 0.29, "isotope": "69Ga", "quadrupole_coupling_size_MHz": 7.46, "highest_NQR_line_MHz": 3.78}, "Sn": {"Vzz_1e21_V_per_m2": 4.94, "asymmetry": 0.0}, "Sb": {"Vzz_1e21_V_per_m2": 0.78, "asymmetry": 0.0, "Vzz_axis": "along c", "isotope": "121Sb", "quadrupole_coupling_size_MHz": 10.2, "highest_NQR_line_MHz": 3.05}}}, "structure": {"cell": {"a": 6.171, "c": 12.012}, "sites": [["Ga", "8d", 0.2495, 0.25, 0.125], ["Sn", "4a", 0, 0, 0], ["Sb", "4b", 0, 0, 0.5]], "relaxed_in": "r²SCAN+rVV10", "starting_structure": "a calculated one from the Alexandria database"}, "ground_state": {"method": "r²SCAN+rVV10", "program": "dft", "energy_above_hull_meV_per_atom": 100, "magnetic_order": "none"}, "notes_on_the_results": {"notes": ["By Löwdin's projections, Sb's p orbital along the axis of Vzz holds 1.08 electrons, and the two across it 1.09 each on average. These counts move charge from anions to cations, so they compare only between sites with like neighbours, and to about 0.03 electron. In our tests an imbalance of under 0.2 electron followed the gradient poorly.", "At Ga and Sn, a coarser mesh of k-points may change the gradient by up to a quarter, or by 0.04 × 10²¹ V/m² where it is small."]}, "run_times": {"this_property": ["r²SCAN+rVV10 single point with electric field gradients, 2 runs (8 atoms): 13 s (864 k-points) and 29 s (2,025 k-points) on 16 vCPUs (AMD EPYC).", "r²SCAN+rVV10 single point (8 atoms, 392 k-points): 52 s on 4 vCPUs (Intel Xeon).", "Together these used 15 vCPU-minutes."]}}